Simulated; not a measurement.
{"formula": "Tl5Cu14Se10", "space_group": "C2/m", "property": "Bader charges", "method": {"name": "r²SCAN, with Bader's analysis of the density", "program": "our DFT code", "known_error": "In our tests on over 100 crystals, our DFT code's and VASP's mean charges of an element differed by 0.01 e in the median, and by about 0.3 e at most, in perchlorates, where our DFT code's match a calculation with all the electrons."}, "notes": ["Sites are numbered by element in the order of the structure's list, and are given only where an element's atoms differ by 0.05 e or more.", "A Bader charge is not an oxidation state: in a salt it's usually smaller, and in an alloy it also counts how the atoms share the space.", "Our own script averages the atoms' charges, and gives any maximum of the density on a bond between two like atoms of a non-metal or metalloid to those atoms.", "Electrons between the atoms, as in an electride, count as an atom's unless the density has a maximum there.", "The values leave out spin–orbit coupling."], "values": {"mean_charges_e": {"Tl": 0.57, "Cu": 0.33, "Se": -0.74}, "charges_of_unlike_sites_e": {"Cu1": 0.3, "Cu2": 0.3, "Cu3": 0.4, "Cu4": 0.33, "Cu5": 0.3, "Cu6": 0.35, "Cu7": 0.31, "Se1": -0.73, "Se2": -0.71, "Se3": -0.78, "Se4": -0.74, "Se5": -0.76}, "mean_basin_volumes_Å3": {"Tl": 30.0, "Cu": 12.8, "Se": 25.3}}, "structure": {"cell": {"a": 18.47, "b": 3.893, "c": 18.451, "beta": 118.82}, "sites": [["Tl", "2a", 0, 0, 0], ["Tl", "4i", 0.1122, 0, 0.5991], ["Tl", "4i", 0.2234, 0, 0.1772], ["Cu", "4i", 0.0259, 0, 0.2168], ["Cu", "4i", 0.0893, 0, 0.3792], ["Cu", "4i", 0.1896, 0, 0.9507], ["Cu", "4i", 0.3044, 0, 0.532], ["Cu", "4i", 0.3652, 0, 0.6858], ["Cu", "4i", 0.4218, 0, 0.1277], ["Cu", "4i", 0.4785, 0, 0.2816], ["Se", "4i", 0.1125, 0, 0.794], ["Se", "4i", 0.226, 0, 0.3845], ["Se", "4i", 0.3354, 0, 0.9813], ["Se", "4i", 0.429, 0, 0.8317], ["Se", "4i", 0.4548, 0, 0.5709]], "relaxed_in": "r²SCAN", "starting_structure": "a measured one from the Crystallography Open Database"}, "ground_state": {"method": "r²SCAN", "program": "our DFT code", "energy_above_hull_meV_per_atom": 15, "magnetic_order": "none"}, "notes_on_the_results": {"notes": ["The remaining notes are on the crystal's structure and ground state.", "The ground state's Fermi level lies about 0.2 eV below a gap of about 0.3 eV, with 1 hole between them for every 29 atoms."]}, "run_times": {"this_property": ["Our DFT code, r²SCAN single point with Bader charges (29 atoms, 225 k-points): 67 s on 16 vCPUs (AMD EPYC)."]}}